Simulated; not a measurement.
{"formula": "La2Pd4Zn3Sn", "space_group": "P-4m2", "property": "Bader charges", "method": {"name": "r²SCAN, with Bader's analysis of the density", "program": "our DFT code", "known_error": "In our tests on over 100 crystals, our DFT code's and VASP's mean charges of an element differed by 0.01 e in the median, and by about 0.3 e at most, in perchlorates, where our DFT code's match a calculation with all the electrons."}, "notes": ["Sites are numbered by element in the order of the structure's list, and are given only where an element's atoms differ by 0.05 e or more.", "A Bader charge is not an oxidation state: in a salt it's usually smaller, and in an alloy it also counts how the atoms share the space.", "Our own script averages the atoms' charges, and gives any maximum of the density on a bond between two like atoms of a non-metal or metalloid to those atoms.", "Electrons between the atoms, as in an electride, count as an atom's unless the density has a maximum there.", "The values leave out spin–orbit coupling."], "structure": {"cell": {"a": 4.469, "c": 10.135}, "sites": [["La", "2g", 0, 0.5, 0.2365], ["Pd", "1a", 0, 0, 0], ["Pd", "1b", 0.5, 0.5, 0], ["Pd", "2g", 0, 0.5, 0.6371], ["Zn", "1c", 0.5, 0.5, 0.5], ["Zn", "2g", 0, 0.5, 0.8819], ["Sn", "1d", 0, 0, 0.5]], "relaxed_in": "r²SCAN", "starting_structure": "a calculated one from the Alexandria database"}, "values": {"mean_charges_e": {"La": 1.62, "Pd": -0.93, "Zn": 0.12, "Sn": 0.1}, "charges_of_unlike_sites_e": {"Pd1": -0.77, "Pd2": -0.77, "Pd3": -1.08}, "mean_basin_volumes_Å3": {"La": 22.6, "Pd": 22.4, "Zn": 15.2, "Sn": 22.0}}, "ground_state": {"method": "r²SCAN", "program": "our DFT code", "energy_above_hull_meV_per_atom": 55, "magnetic_order": "none"}, "run_times": {"this_property": ["Our DFT code, r²SCAN single point with Bader charges (10 atoms, 432 k-points): 41 s on 4 vCPUs (AMD EPYC)."]}}